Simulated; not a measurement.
{"formula": "La2GaSe", "space_group": "Cmcm", "property": "plasma frequency and Fermi velocity", "method": {"name": "r²SCAN+rVV10", "program": "The DFT code and BoltzTraP2 26.3.1", "known_error": "In our tests on 28 metals, its plasma frequencies missed the measured ones by 13% in the median and were mostly too high, most of all in the magnets Fe and FeSn, at 1.7 and 2.6 times the measured."}, "notes": ["BoltzTraP2 interpolated the bands from 440 irreducible k-points. The sums over the Fermi surface are at 300 K, without spin–orbit coupling. The plasma frequency is Drude's, unscreened. All electrons are taken to have one mean free path λ, which isn't calculated. Correlations that make electrons heavier are left out."], "structure": {"cell": {"a": 4.463, "b": 23.947, "c": 4.243}, "sites": [["La", "4c", 0, 0.0656, 0.25], ["La", "4c", 0, 0.3169, 0.25], ["Ga", "4c", 0, 0.4654, 0.25], ["Se", "4c", 0, 0.1912, 0.25]], "relaxed_in": "r²SCAN+rVV10", "starting_structure": "a calculated one from the Alexandria database"}, "values": {"plasma_frequency_eV": 2.57, "rms_fermi_velocity_1e5_m_per_s": 3.58, "resistivity_times_mean_free_path_1e-16_ohm_m2": 29.8, "lowest_plasma_frequency_eV": 1.77, "highest_plasma_frequency_eV": 3.32, "resistivity_times_mean_free_path_along_best_axis_1e-16_ohm_m2": 19.1, "resistivity_times_mean_free_path_along_worst_axis_1e-16_ohm_m2": 45.9}, "ground_state": {"method": "r²SCAN+rVV10", "program": "dft", "energy_above_hull_meV_per_atom": 32, "magnetic_order": "none"}, "notes_on_the_results": {"notes": ["The plasma frequency is 3.32 eV along c, 2.39 along a and 1.77 along b, with a root mean square of 2.57. On their own k-mesh, these sums have 0.56 states per eV and atom at the Fermi level.", "The resistivity times λ is 19.1 × 10⁻¹⁶ Ω m² along c, 37.6 along a and 45.9 along b, with a harmonic mean of 29.8."]}, "run_times": {"this_property": ["r²SCAN+rVV10 single point with band energies, 5 runs (8 atoms, 243 k-points): from 12 s (bands at 75 k-points) to 25 s (bands at 320 k-points) on 16 vCPUs (AMD EPYC), summing to 95 s.", "BoltzTraP2, band interpolation and Boltzmann transport, 3 runs (8 atoms, 6 bands): from 3 s (75 irreducible k-points) to 5 s (440 irreducible k-points) on 4 vCPUs (AMD EPYC), summing to 12 s.", "Together these used 26 vCPU-minutes."]}}